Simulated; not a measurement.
{"formula": "AgPb2US5", "space_group": "Cmc2_1", "property": "magnetic ground state among collinear orders", "method": {"name": "r²SCAN+rVV10", "program": "dft", "known_error": "On compounds of Ce, Yb and the actinides in our tests, it told rightly whether a magnet has a net moment or is an antiferromagnet in 29 of 41, and gave moments to 30 of 43 that have no magnetic order. Its competing phases and elements may have used any of our builds. Put on one zero, their energies agreed within 0.13 meV per atom in nine of ten, but about one magnetic run in fifty ended in another state."}, "notes": ["The moments are spins alone, and a site's is that within a sphere whose radius is about 0.4 of its atom's shortest bond.", "A label such as S2 counts that element's sites, in the structure's order.", "The values with spin–orbit coupling rest on a further run, with no atom moved and the spins started along c. All the others leave it out. A small change in an actinide's spin doesn't show that the coupling matters little.", "A partly filled 5f shell has several states in r²SCAN, and a calculation can end in one that is up to 0.1 eV per atom above the lowest, with another gap and another ranking of the magnetic orders.", "The moments on uranium are the spins alone, without the orbital moment, which opposes the spin and is usually as large or larger. The real moments on uranium, and their order, may be quite different, or they may vanish.", "r²SCAN puts the filled 5f levels of uranium too high and the empty ones too low, so the real gap may be much wider than r²SCAN's.", "With spin–orbit coupling a gap in r²SCAN+rVV10 is usually too narrow, so it needn't be nearer the real one than the gap without."], "caution": "Some of these results are doubtful; see the notes after them.", "structure": {"cell": {"a": 4.033, "b": 17.227, "c": 12.741}, "sites": [["Ag", "4a", 0, 0.0665, 0], ["Pb", "4a", 0, 0.3916, 0.1498], ["Pb", "4a", 0, 0.407, 0.7929], ["U", "4a", 0, 0.2833, 0.4217], ["S", "4a", 0, 0.0004, 0.171], ["S", "4a", 0, 0.1325, 0.4448], ["S", "4a", 0, 0.2108, 0.0552], ["S", "4a", 0, 0.2319, 0.7854], ["S", "4a", 0, 0.4304, 0.3811]], "relaxed_in": "r²SCAN+rVV10", "starting_structure": "a calculated one from the Alexandria database"}, "values": {"magnetic_order": "antiferromagnetic", "kind_of_order_is_decided_in_this_method": true, "net_moment_μB_per_formula_unit": 0.0, "site_moments_μB": {"U": [1.21, -1.21], "S2": [0.05, -0.05], "S5": [0.05, -0.05]}, "with_spin_orbit": {"sizes_of_spin_moments_μB": {"U": 1.09}}, "without_it_on_the_same_k_points": {"sizes_of_spin_moments_μB": {"U": 1.21}}, "list_of_orders": [{"order": "the ground state's order (spins opposed in all of the U–U pairs at 4.03 Å, half at 6.78 Å and half at 8.85 Å)", "energy_meV_per_magnetic_atom": -6.7}, {"order": "spins opposed in none of the U–U pairs at 4.03 Å, all at 6.78 Å and all at 8.85 Å", "energy_meV_per_magnetic_atom": -0.6}, {"order": "spins opposed in none of the U–U pairs at 4.03 Å, all at 6.78 Å and none at 8.85 Å", "energy_meV_per_magnetic_atom": -0.5}, {"order": "spins opposed in none of the U–U pairs at 4.03 Å, half at 6.78 Å and none at 8.85 Å", "energy_meV_per_magnetic_atom": -0.3}, {"order": "parallel spins", "energy_meV_per_magnetic_atom": 0}]}, "ground_state": {"method": "r²SCAN+rVV10", "program": "dft", "energy_above_hull_meV_per_atom": 11}, "notes_on_the_results": {"notes": ["By their coarse meshes of k-points, the list's energies can be several meV off.", "Spins are opposed in all of the U–U pairs at 4.03 Å. The spins form (110) layers 1.7 to 2.2 Å apart, two up and two down.", "This is the lowest state found from eight collinear starts. The list's distances and energies, per U, are from rougher runs with fewer k-points, on the structure relaxed from parallel spins. With the full k-points, and relaxed only where that promised a gain, this state lies 5.6 meV per U below parallel spins. Relaxing this order promised next to no gain, so its structure is the one to which the parallel start relaxed. The list leaves out further states, from −0.2 up.", "The ground state's band edges weren't searched for again with spin–orbit coupling, so its gap with that may be too wide."]}}